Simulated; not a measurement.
{"formula": "LaFe2P2", "space_group": "I4/mmm", "property": "relaxed structure and formation energy", "method": {"name": "r²SCAN", "program": "dft", "known_error": "On magnetic metals in our tests, it missed measured formation enthalpies by 0.08 eV per atom and volumes by 2% on average. Its competing phases and elements may have used any of our builds. Put on one zero, their energies agreed within 0.13 meV per atom in nine of ten, but about one magnetic run in fifty ended in another state."}, "notes": ["A learned potential took the relaxation's first steps, and DFT finished it. No distortion of lower symmetry was looked for, except any that an order of spins or orbitals brings, so the crystal may be unstable against one.", "The hull is built from a list of measured and predicted phases of these elements, in the same method. Most of those were relaxed by a learned potential and then loosely by DFT, which in a few left the potential's cell as it was.", "In our tests the cohesive energies of 22 transition metals missed by 0.4 eV per atom on average, and a compound carries its elements' errors in proportion.", "The states at the Fermi level are averaged over about 0.1 eV.", "Our list of phases has no other structure of this formula, so none was compared.", "r²SCAN puts the magnetic metals Cr, Fe and Co too low in energy beside many of their compounds, so one that has been made can seem unstable, most of all where that element is among its competing phases. In our tests, the formation energies of CoSb, Co₂P, Zr₂Co, HfCo₂, FeGe, FeSi and Cr₃Si lay about 0.1 to 0.2 eV per atom above measured ones, but those of Pt's alloys with Cr or Fe (CrPt₃, FePt, FePt₃ and Fe₃Pt) lay about as far below.", "In square sheets of Fe in tetrahedra, r²SCAN gives moments that are too large, and often a gap. Real crystals with such sheets are mostly metals, with smaller moments or, as in FeSe and LiFeAs, no magnetic order.", "r²SCAN can give a metal moments that are too large, or that the real one lacks, and can choose the wrong order."], "caution": "Some of these results are doubtful; see the notes after them.", "structure": {"cell": {"a": 3.807, "c": 11.661}, "sites": [["La", "2a", 0, 0, 0], ["Fe", "4d", 0, 0.5, 0.25], ["P", "4e", 0, 0, 0.3578]], "relaxed_in": "r²SCAN", "before_relaxation": {"source": "a calculated one from the Materials Project", "space_group": "I4/mmm", "cell": {"a": 3.786, "c": 11.02}, "sites": [["La", "2a", 0, 0, 0], ["Fe", "4d", 0, 0.5, 0.25], ["P", "4e", 0, 0, 0.3477]]}}, "values": {"formation_energy_eV_per_atom": -0.917, "energy_above_hull_meV_per_atom": 7, "cohesive_energy_eV_per_atom": 4.92, "band_gap_eV": 0.0, "states_at_fermi_level_per_eV_per_atom": 0.43, "unenhanced_sommerfeld_coefficient_mJ_per_K2_per_mol_of_atoms": 1.0, "density_g_per_cm3": 6.14, "volume_Å3_per_atom": 16.9, "magnetic_order": "antiferromagnetic", "kind_of_order_is_decided_in_this_method": true, "net_moment_μB_per_formula_unit": 0.0, "dimensions_of_bonding": 3, "is_polar": false, "nearest_neighbours_Å": {"Fe–P": 2.28, "La–P": 3.16}, "neighbours": {"La": "8 P at 3.16 Å, 8 Fe at 3.48 Å and 4 La at 3.81 Å [LaP₈ cube]", "Fe": "4 P at 2.28 Å, 4 Fe at 2.69 Å and 4 La at 3.48 Å [FeP₄ tetrahedron]", "P": "4 Fe at 2.28 Å and 4 La at 3.16 Å"}, "lowest_mixture_of_other_formulas": [{"formula": "Fe3P", "space_group": "I-4", "share_of_atoms": 0.4, "formation_energy_eV_per_atom": -0.264, "structure_is_from": "the Materials Project"}, {"formula": "LaP", "space_group": "Fm-3m", "share_of_atoms": 0.4, "formation_energy_eV_per_atom": -1.823, "structure_is_from": "the Materials Project"}, {"formula": "FeP", "space_group": "Pnma", "share_of_atoms": 0.2, "formation_energy_eV_per_atom": -0.45, "structure_is_from": "the Materials Project"}], "energy_above_that_mixture_meV_per_atom": 7}, "measured": ["The measured Sommerfeld coefficient is 19.3 mJ/K² per mole of formula units, by heat capacity, on a polycrystal (Moll et al., arXiv:1410.7741, 2014).", "Measured: Sommerfeld coefficient 3.86 mJ/(K² mol of atoms) (by heat capacity, on a polycrystal)."], "notes_on_the_results": {"notes": ["Through its 8 P, La shares faces with 4 La, edges with 4 La and 8 Fe, and corners with 16 Fe. Through its 4 P, Fe shares edges with 4 La and 4 Fe, and corners with 8 La and 4 Fe (Fe–P–Fe 113°).", "The formation energy is relative to double hcp La, ferromagnetic bcc Fe and black P (measured enthalpies usually start from red P or else from white P, which lies higher).", "In its magnetic order, a distortion strains the crystal by up to 1.5%, which is averaged out in the structure that is given."]}, "run_times": {"relaxation_and_ground_state": ["r²SCAN single point, 22 runs: from 7 s (5 atoms, 576 k-points, light settings) to 20 s (10 atoms, 288 k-points, spin-polarised, light settings) on 4 vCPUs, summing to 4.9 min.", "r²SCAN single point, 8 runs (spin-polarised): from 8 s (10 atoms, 288 k-points, light settings) to 16 s (10 atoms, 600 k-points) on 16 vCPUs (AMD EPYC), summing to 1.7 min.", "r²SCAN relaxation, 2 runs (5 atoms, 512 k-points, 5 steps): 11 s and 18 s (spin-polarised) on 4 vCPUs.", "r²SCAN relaxation, 7 runs (10 atoms, spin-polarised): from 7 s (300 k-points, 3 steps) to 24 s (256 k-points, 8 steps) on 16 vCPUs (AMD EPYC), summing to 92 s.", "r²SCAN single point with band energies (10 atoms, 600 k-points, bands at 219 k-points, spin-polarised): 22 s on 16 vCPUs (AMD EPYC).", "Together these used 78 vCPU-minutes."]}}